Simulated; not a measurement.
{"defect": "a vacancy of O", "place": "4.3 Å from the electrode's outer plane at interface 2, in the monoclinic HfO₂", "stack": "monoclinic HfO₂(010) between TiN(001) electrodes with 3.7 more O per nm²", "series": ["A vacancy of O (4-fold in the interior), in a stack of monoclinic HfO₂(010) between TiN(001) electrodes with 3.7 more O per nm², by its depth"], "model": "The clean cell has 296 atoms and an area of 107 Å², with sides of 10.6 and 10.7 Å. It repeats the electrode and the oxide with no vacuum, so it's a shorted capacitor with two interfaces, whose outer planes of metal are 21.8 Å apart. The electrode is 5 atomic planes of rock-salt TiN(001). It's strained by +2.5% and −3.0% in the plane, to fit the oxide, which has r²SCAN's lattice. The oxide has 4 O atoms beyond its formula for each interface. From interface 1 to 2, its planes of 8 cations have 12, 16, 16, 16, 16, 16, 16 and 12 O atoms before, between and after them. The learned potential PET-MAD annealed its faces from 2200 K, with springs that kept the electrode whole and the layers from mixing. r²SCAN took the lowest of 3 such stacks, tried 14 local disturbances on it (none of the last round lowered it by over 0.06 eV), and relaxed its atoms and period. It is one model, and a real interface has many structures. ", "method": "Plane-wave PAW DFT, with waves that fade out about a cutoff of 510 eV and end at 561, a shifted 2×2×1 k-mesh and 0.2 eV of Gaussian smearing, extrapolated to none. The meta-GGA r²SCAN and the screened hybrid HSE06 each relaxed all the atoms, and the meta-GGA LAK is a single point on r²SCAN's structures. Each functional's last run had a search for lower electronic states, and a free spin unless a note says otherwise. A hybrid gives the oxide the widest gap of these, and is the least suited to the metal. The learned potential PET-MAD relaxed 11 starts at this site. r²SCAN relaxed 3 of the resulting forms and the unrelaxed site, and then the lowest with its ions moved as for a higher and a lower charge. HSE06 began from r²SCAN's lowest, from any near rival of another charge, from the unrelaxed site, and with those moves if a level lay near the Fermi level. Before r²SCAN's lowest form was chosen, another learned potential relaxed 64 distortions of the best so far, which gave no new form to try. The lattice is the clean stack's. Every formation energy includes r²SCAN's step to a 4×4×1 mesh, which is +0.00 eV. The oxide's band edges are its bulk's in the same functional, lined up by the potential at its inner atoms. The cell is neutral, so any charge on the defect comes from the electrodes, whose Fermi level sets it. Every value is for this cell's 9.4 × 10¹³ defects per cm², with no correction to a lone defect. Inside the oxide that density favours smaller charges, lowers a positive defect's levels and raises a negative one's. No value has vibrations or temperature.", "known_errors": "Against 10 measured barriers for electrons, in stacks with stoichiometric interfaces, HSE06 was 1.34 eV off on average (42% of their size), mostly too low. That failed our check, as it did no better between like cases than predicting no change. Against 8 measured barriers for electrons, in stacks with oxidised interfaces, HSE06 was 0.80 eV off on average (25% of their size), mostly too low. That failed our check, as it did no better between like cases than predicting no change. A defect's shift of the barrier had the measured sign in 9 of 9 cases in HSE06, as a median over sites, though 7 of those medians were under 0.1 eV. No formation energy or size of a shift was checked. Where this model's barriers differ from a real gate's, a defect inside the oxide can take another charge there, and its energy differs by about its charge times that. In r²SCAN, doubling the cell's area (at one k-point) lowered the formation energies of charged defects inside the oxide by 0.07 to 0.21 eV in HfO₂ (four cases, averaging 3.5% of their mean size) and by 0.4 to 0.5 eV in SiO₂ (three, 23%). It moved two in amorphous Al₂O₃ by −0.1 and +0.7 eV, the second of which had rebuilt the small cell's glass, and two at an interface by up to 0.06 eV. A harder search, from other random starts, agreed within 0.02 eV in 22 of 23 sampled cases, and lowered one O vacancy in a glass by 1.4 eV (23%). Both used only PET-MAD. Further starts from another learned potential lowered 5 of 50 cases by over 0.1 eV, by a median of 0.4 eV (19%) and up to 4.8, and the method says whether this case had those. No search annealed, so a lower form can still be missed, above all in a glass.", "notes": ["In HSE06 and r²SCAN the bonding also changed over 5 Å from the defect (Hf277–O282), which is particular to this model, and the bands' shifts include that dipole."], "conventions": "A formation energy exchanges atoms with O₂ molecules. Edges and peaks count from the Fermi level, and the near atoms' places from the defect, with z rising through the oxide from interface 1 to 2. The barrier runs from the Fermi level to the oxide's conduction edge, and HSE06's is for its own relaxed stack. The bands' shift fades towards a far electrode because the two are shorted. The barrier's shift follows that of the bands back to the nearer interface, and a positive one raises the electrode's effective work function. A peak is one in the density of Kohn–Sham states on the oxide's atoms near the defect, between −5 and +2.8 eV, and isn't a charge transition level. An orbital of both spins that lay wholly on those atoms would count as two states. The energy of moving this site's O atom elsewhere is the vacancy's formation energy plus that of the O in its new place, in a separate cell with r²SCAN's structure, so the two don't interact. A negative scavenging energy means that the electrode's interior would take it. An O that is added at the interface often takes another's site and pushes that one along it or into the oxide, so its energy depends on this model's structure.", "the_site_in_the_clean_stack_in_r²SCAN": [{"atom": "O268", "bonds_angstrom": ["Hf 2.15", "Hf 2.16", "Hf 2.25", "Hf 2.40"], "bader_charge": -1.39}], "formation_energy_eV": {"HSE06": 5.44, "LAK": 5.64, "r²SCAN": 5.37}, "scavenging_energies_eV": {"on an inner site of the electrode's N, which is pushed towards the interface or into it": {"HSE06": 6.46, "LAK": 6.91, "r²SCAN": 6.29}, "in a vacancy of N that the electrode already has": {"HSE06": 1.63, "LAK": 1.46, "r²SCAN": 1.02}}, "moving_its_O_to_the_nearer_interface_eV": {"HSE06": 3.2, "LAK": 3.36, "r²SCAN": 3.01}, "electron_barrier_of_the_clean_interface_eV": {"HSE06": 1.87, "LAK": 1.81, "r²SCAN": 1.71}, "shift_of_that_barrier_eV": {"HSE06": -0.15, "LAK": -0.22, "r²SCAN": -0.22}, "agreement_of_the_functionals": {"formation_energy": "the same sign in all, with a spread of 0.27 eV, or 5% of its mean size", "shift_of_the_barrier": "the same sign in all, with a spread of 0.07 eV, or 36% of its mean size"}, "relaxed_structure": {"HSE06": {"bonds_angstrom": {"Hf254": {"O246": 1.95, "O270": 1.99, "O258": 2.07, "O242": 2.11, "O238": 2.27, "O264": 2.34}, "Hf273": {"O269": 1.97, "O281": 2.03, "O293": 2.08, "O258": 2.1, "O263": 2.25, "O287": 2.3}, "Hf280": {"O286": 1.95, "O284": 2.05, "O272": 2.1, "O264": 2.18, "O294": 2.21, "O285": 2.36, "N11": 2.56}, "Hf251": {"O235": 1.97, "O259": 2.04, "O238": 2.11, "O247": 2.17, "O263": 2.19, "O241": 2.25}}, "distances_across_the_vacancy_angstrom": {"Hf273–Hf251": {"now": 4.04, "clean": 3.45}, "Hf254–Hf273": {"now": 3.96, "clean": 3.46}, "Hf254–Hf251": {"now": 3.75, "clean": 3.49}, "Hf254–Hf280": {"now": 4.07, "clean": 3.51}, "Hf273–Hf280": {"now": 5.1, "clean": 3.81}, "Hf280–Hf251": {"now": 4.98, "clean": 4.14}}, "new_bonds_between_host_atoms_angstrom": {"N11–Hf280": 2.56, "N21–Hf278": 2.25, "Hf273–O287": 2.3, "Hf277–O282": 2.42, "Hf278–O294": 2.37, "Hf279–O295": 2.44, "Hf280–O285": 2.36}, "broken_bonds_angstrom": {"O258–Hf278": 3.24, "O266–Hf278": 2.97}, "largest_move_of_a_host_atom_angstrom": {"within 5 Å": 0.81, "beyond": 0.51}, "near_atoms_angstrom": {"Hf254": [1.17, -1.43, -1.23], "O258": [-0.56, -2.2, -0.39], "O264": [2.51, 0.12, -0.1], "Hf251": [-1.66, 1.0, -1.64], "O238": [-0.35, -0.38, -2.56], "O259": [-1.14, 2.37, -0.22], "O263": [-2.7, -0.27, -0.19], "O286": [0.18, 1.43, 2.31], "Hf280": [2.03, 1.25, 1.71], "Hf273": [-1.95, -1.91, 1.16], "O247": [0.12, 2.04, -2.31], "O272": [1.59, 2.65, 0.2], "O294": [2.06, -0.88, 2.3], "O270": [2.18, -2.4, 0.18], "O293": [-2.47, -0.23, 2.27], "O281": [-0.37, -2.49, 2.31], "O242": [2.34, -0.42, -2.66], "O246": [1.03, -2.98, -2.41], "O241": [-3.01, -0.42, -2.74], "O269": [-3.37, -2.71, 0.05], "O235": [-2.52, 2.05, -3.06], "O284": [2.65, 3.06, 2.44], "O285": [4.27, 0.66, 2.16], "N11": [2.18, 1.21, 4.27], "O287": [-2.87, -3.69, 2.28]}}, "r²SCAN": {"bonds_angstrom": {"Hf254": {"O246": 1.96, "O270": 1.99, "O258": 2.07, "O242": 2.1, "O238": 2.26, "O264": 2.33}, "Hf273": {"O269": 1.98, "O281": 2.03, "O293": 2.08, "O258": 2.1, "O263": 2.26, "O287": 2.29}, "Hf280": {"O286": 1.95, "O284": 2.05, "O272": 2.1, "O264": 2.16, "O294": 2.23, "O285": 2.35, "N11": 2.58}, "Hf251": {"O235": 1.96, "O259": 2.04, "O238": 2.11, "O247": 2.17, "O263": 2.19, "O241": 2.25, "O271": 2.8}}, "distances_across_the_vacancy_angstrom": {"Hf273–Hf251": {"now": 4.05, "clean": 3.44}, "Hf254–Hf273": {"now": 3.96, "clean": 3.45}, "Hf254–Hf251": {"now": 3.74, "clean": 3.48}, "Hf254–Hf280": {"now": 4.04, "clean": 3.5}, "Hf273–Hf280": {"now": 5.11, "clean": 3.82}, "Hf280–Hf251": {"now": 4.96, "clean": 4.14}}, "new_bonds_between_host_atoms_angstrom": {"N11–Hf280": 2.58, "N21–Hf278": 2.3, "Hf251–O271": 2.8, "Hf273–O287": 2.29, "Hf277–O282": 2.41, "Hf278–O294": 2.4, "Hf279–O295": 2.44, "Hf280–O285": 2.35}, "broken_bonds_angstrom": {"O258–Hf278": 3.23, "O266–Hf278": 2.85}, "largest_move_of_a_host_atom_angstrom": {"within 5 Å": 0.82, "beyond": 0.52}}}, "other_minima_without_the_electronic_search": {"HSE06": [{"eV_higher": 1.02}]}, "electrons": {"HSE06": {"oxide_edges_nearest_the_defect_in_the_clean_stack_eV": {"valence": -3.81, "conduction": 1.87}, "those_edges_as_the_layer_of_defects_shifts_them_eV": {"valence": -3.85, "conduction": 1.83}, "peaks_that_it_adds_in_that_gap": [{"eV": 1.64, "state": "empty", "states_on_the_near_atoms": 1.4, "mostly_on": ["Hf254", "Hf251", "O258"]}], "bader_electrons_gained_by_the_electrode": 1.06, "bader_charges": {"Hf254": 2.74, "Hf273": 2.76, "Hf280": 2.71, "Hf251": 2.74}, "their_changes_from_the_clean_stack": {"Hf254": -0.02, "Hf273": -0.02, "Hf280": -0.05, "Hf251": -0.02}, "spin_on_the_near_atoms_muB": 0.0, "shift_of_the_oxide's_bands_eV_by_distance_from_that_interface": {"5 Å": -0.04, "9 Å": -0.06, "12 Å": -0.04, "15 Å": 0.0, "18 Å": 0.04}}, "LAK": {"oxide_edges_nearest_the_defect_in_the_clean_stack_eV": {"valence": -2.99, "conduction": 1.81}, "those_edges_as_the_layer_of_defects_shifts_them_eV": {"valence": -3.1, "conduction": 1.71}, "peaks_that_it_adds_in_that_gap": [{"eV": 1.29, "state": "empty", "states_on_the_near_atoms": 1.4, "mostly_on": ["Hf254", "Hf251", "O258"]}], "bader_electrons_gained_by_the_electrode": 1.03, "bader_charges": {"Hf254": 2.74, "Hf273": 2.76, "Hf280": 2.71, "Hf251": 2.74}, "their_changes_from_the_clean_stack": {"Hf254": -0.03, "Hf273": -0.02, "Hf280": -0.05, "Hf251": -0.03}, "spin_on_the_near_atoms_muB": 0.0, "shift_of_the_oxide's_bands_eV_by_distance_from_that_interface": {"5 Å": -0.11, "9 Å": -0.11, "12 Å": -0.08, "15 Å": -0.03, "18 Å": 0.01}}, "r²SCAN": {"oxide_edges_nearest_the_defect_in_the_clean_stack_eV": {"valence": -2.87, "conduction": 1.71}, "those_edges_as_the_layer_of_defects_shifts_them_eV": {"valence": -2.98, "conduction": 1.61}, "peaks_that_it_adds_in_that_gap": [{"eV": 1.42, "state": "empty", "states_on_the_near_atoms": 1.4, "mostly_on": ["Hf254", "Hf251", "O258"]}], "bader_electrons_gained_by_the_electrode": 1.01, "bader_charges": {"Hf254": 2.69, "Hf273": 2.71, "Hf280": 2.66, "Hf251": 2.69}, "their_changes_from_the_clean_stack": {"Hf254": -0.03, "Hf273": -0.02, "Hf280": -0.05, "Hf251": -0.03}, "spin_on_the_near_atoms_muB": 0.0, "shift_of_the_oxide's_bands_eV_by_distance_from_that_interface": {"5 Å": -0.1, "9 Å": -0.11, "12 Å": -0.08, "15 Å": -0.03, "18 Å": 0.01}}}, "run_times": ["search of the defect's forms with the learned potential PET-MAD, 5 runs (295 to 297 atoms): 111 to 445 s each on 16 vCPUs (AMD EPYC, Intel Xeon).", "relaxation with r²SCAN, 17 runs (295 to 297 atoms): 136 to 879 s each on 16 vCPUs (AMD EPYC).", "single point with r²SCAN, 10 runs (295 to 297 atoms): 256 to 1,535 s each on 32 vCPUs (AMD EPYC).", "relaxation with r²SCAN, 4 runs (295 atoms): 857 to 4,401 s each on 32 vCPUs (AMD EPYC, AMD EPYC 9755, Intel Xeon).", "relaxation with r²SCAN, 3 runs (295 to 296 atoms): 18 to 51 s each on one H100.", "relaxations with a learned potential, and not DFT, 5 runs (295 to 297 atoms): 9 to 16 s each on one shared H100.", "single point with r²SCAN, 2 runs (295 atoms): 21 to 42 s each on one H100.", "single point with HSE06, 3 runs (295 to 296 atoms): 194 to 417 s each on one H100.", "relaxation with HSE06, 5 runs (295 to 296 atoms): 43 to 156 s each on one H100.", "single point with HSE06, 4 runs (295 to 297 atoms): 195 to 282 s each on one H200.", "single point with LAK, 5 runs (295 to 297 atoms): 731 to 1,495 s each on 32 vCPUs (AMD EPYC).", "single point with LAK (295 atoms): 44 s on one H100.", "survey of an interstitial's places with the learned potential PET-MAD, 2 runs (297 atoms): 100 to 142 s each on 16 vCPUs (AMD EPYC).", "single point with PBEsol, 5 runs (295 to 297 atoms): 467 to 1,119 s each on 32 vCPUs (AMD EPYC)."]}